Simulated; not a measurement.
{"formula": "MgCdZn2Se4", "space_group": "I-42m", "property": "band gap", "method": {"name": "HSE06, without phonons or spin–orbit coupling, but for the values that name the coupling", "program": "dft", "known_error": "In our tests on 150 semiconductors to which it gave 1 to 4 eV, HSE06 missed the measured gap by 0.3 eV on average, and was up to about 1 eV too narrow in ionic ones."}, "notes": ["The change that spin–orbit coupling makes to the gap is from HSE06 made self-consistent with it.", "In our tests on 16 gaps under 4 eV, HSE06 with the coupling was 0.2 eV narrower than measured on average, and it can be 1 eV narrower in an ionic crystal."], "structure": {"cell": {"a": 5.796, "c": 11.768}, "sites": [["Mg", "2a", 0, 0, 0], ["Cd", "2b", 0, 0, 0.5], ["Zn", "4d", 0, 0.5, 0.25], ["Se", "8i", 0.2438, 0.2438, 0.1343]], "relaxed_in": "r²SCAN+rVV10", "starting_structure": "a calculated one from the Alexandria database"}, "values": {"band_gap_eV": 2.44, "gap_type": "direct", "valence_top_at": "Γ", "conduction_bottom_at": "Γ", "least_direct_gap_eV": 2.44, "band_gap_with_spin_orbit_eV": 2.3, "least_direct_gap_with_spin_orbit_eV": 2.3}, "ground_state": {"method": "r²SCAN+rVV10", "program": "dft", "energy_above_hull_meV_per_atom": 22, "band_gap_eV": 1.91, "magnetic_order": "none"}, "run_times": {"this_property": ["HSE06 single point with band energies (8 atoms, 75 k-points, bands at 1 k-point): 30 s on 16 vCPUs (AMD EPYC).", "r²SCAN+SOC single point with band energies (8 atoms, 32 k-points, with a search for the band edges): 38 s on 16 vCPUs (AMD EPYC).", "HSE06+SOC single point (8 atoms, 75 k-points): 3.3 min on 16 vCPUs (Intel Xeon).", "r²SCAN single point, 2 runs (8 atoms): 6 s (75 k-points) and 9 s (200 k-points) on 4 vCPUs (AMD EPYC).", "r²SCAN single point with band energies, 2 runs (8 atoms, 75 k-points): 6 s (bands at 3 k-points) and 13 s (bands at 49 k-points) on 4 vCPUs (AMD EPYC).", "Together these used 73 vCPU-minutes."]}}